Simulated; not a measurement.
{"formula": "Li3Fe2(PO4)2F2", "space_group": "P-1", "property": "refractive index and optical absorption", "method": {"name": "r²SCAN+U by independent particles, moved to HSE06's gap, without excitons, local fields, phonons or spin–orbit coupling", "program": "dft", "known_error": "We have no test on magnets, and in our tests on 54 other crystals with direct gaps over 1.2 eV, it missed the refractive index measured below the gap by 3% on average."}, "notes": ["In a magnet one shift for all transitions is crude, and those within an ion's own shell, which colour many such crystals, are missing.", "The onsets share the error of HSE06's gap. In our tests on 44 magnetic insulators of 3d metals, HSE06 missed the measured gap, mostly an edge of absorption, by 0.7 eV on average, and was usually too wide.", "The remaining notes are on the crystal's structure and ground state.", "In our tests on oxides, the gap in r²SCAN with a U missed measured ones by 0.5 eV on average, and was about as often too wide as too narrow.", "r²SCAN+U can choose the wrong magnetic order, or give one to a crystal that really has none."], "caution": "Some of these results are doubtful; see the notes after them.", "values": {"refractive_index_at_long_wavelengths": 1.74, "electronic_permittivity": 3.02, "refractive_index_at_589_nm": 1.87, "refractive_index_at_589_nm_by_polarisation": {"at 24° from c": 1.72, "at 14° from a": 1.88, "at 44° from b": 1.99}, "birefringence_at_long_wavelengths": 0.121, "birefringence_at_589_nm": 0.274, "abbe_number": null, "onset_of_direct_absorption_at_1_per_μm_eV": 2.13, "onset_above_band_gap_eV": 0.87, "onset_of_direct_absorption_at_10_per_μm_eV": 2.58, "direct_absorption_at_589_nm_per_μm": 0.2, "efficiency_of_an_ideal_solar_cell_0.5_μm_thick_by_direct_absorption_percent": 7.3}, "structure": {"cell": {"a": 5.15, "b": 5.325, "c": 7.284, "alpha": 106.83, "beta": 107.73, "gamma": 97.35}, "sites": [["Li", "1a", 0, 0, 0], ["Li", "2i", 0.2515, 0.4123, 0.3476], ["Fe", "1d", 0.5, 0, 0], ["Fe", "1f", 0.5, 0, 0.5], ["P", "2i", 0.1638, 0.364, 0.7408], ["O", "2i", 0.136, 0.759, 0.4251], ["O", "2i", 0.1653, 0.6623, 0.8381], ["O", "2i", 0.2237, 0.2215, 0.8964], ["O", "2i", 0.3772, 0.3401, 0.6263], ["F", "2i", 0.3477, 0.0827, 0.2443]], "relaxed_in": "r²SCAN+U (U = 2.5 eV on Fe)", "starting_structure": "a calculated one from the Materials Project"}, "ground_state": {"method": "r²SCAN+U", "program": "dft", "energy_above_hull_meV_per_atom": 29, "magnetic_order": "antiferromagnetic", "kind_of_order_is_decided_in_this_method": false}, "notes_on_the_results": {"notes": ["Every transition is moved up by 0.53 eV, which makes the least direct gap 1.27 eV, as in HSE06. That is also its band gap, to within 0.02 eV.", "The transition across r²SCAN+U's least direct gap is forbidden or nearly so: its Kane energy 2|p|²/m is under 0.01 eV. No transition at that point up to 3.0 eV higher has a mean Kane energy of 1 eV.", "Direct absorption that is under 1 per μm, but can still matter in a thick piece, begins at the least direct gap of 1.27 eV.", "Some polarisation reaches 1 per μm at 1.43 eV, and each has done so by 2.39 eV. But they don't all reach it at once until 3.27 eV.", "Up to 8 eV, the mean ε₂, smoothed by 0.1 eV, has peaks of 0.66 at 2.5 eV, 1.2 at 3.9 eV, 0.90 at 4.9 eV and 0.85 at 6.3 eV.", "Light of 589 nm lies above the direct gap, so the index there is the real part of a complex one, which we haven't tested and which can change fast with the wavelength. The mean index rises by 0.1218 from 656 to 486 nm, for an Abbe number of 7.2, which doesn't count, since the crystal absorbs at or near those wavelengths.", "Sunlight (AM1.5G) offers 37.3 mA/cm² above the band gap of 1.26 eV, of which a film 500 nm thick on a mirror, with no reflection at its front, absorbs 8.6. With only the radiative loss of a perfect absorber with that gap, a film's efficiency would be 7.3%.", "The remaining notes are on the crystal's structure and ground state.", "The magnetic order is undecided, since the lowest states are too close to rank with confidence.", "The gap depends on the order: in r²SCAN+U and on the same k-points, another state, with a net moment of 1.0 μB per formula unit, has a gap that is 0.07 eV narrower."]}, "run_times": {"this_property": ["HSE06 single point with band energies (34 atoms, 3×3×3 k-mesh, bands at 8 k-points, spin-polarised): 1.9 min on 16 vCPUs (AMD EPYC).", "r²SCAN+U single point with independent-particle optics (34 atoms, 120 k-points, 60-point k-mesh for the optics, 218 bands, k·p interpolation between the k-points, spin-polarised): 2.0 min on 16 vCPUs (Intel Xeon).", "r²SCAN+U single point with independent-particle optics (34 atoms, 120 k-points, 1 k-point for the optics, 62 empty bands, spin-polarised): 91 s on 16 vCPUs (Intel Xeon).", "Together these used 86 vCPU-minutes."]}}